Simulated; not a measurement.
{"formula": "Sr3VSi2O8", "space_group": "P-3m1", "property": "altermagnetism and spin splitting", "method": {"name": "r²SCAN+U (U = 1 eV on V)", "program": "dft", "known_error": "Its classing of a given order agreed with a second analysis for all 137 antiferromagnets in our tests, so it is as sure as the calculated order and structure."}, "notes": ["These values belong to the calculated collinear order, which may well not be the real one, and another order would have others.", "The remaining notes are on the crystal's structure and ground state.", "In our tests on oxides, the gap in r²SCAN with a U missed measured ones by 0.5 eV on average, and was about as often too wide as too narrow.", "r²SCAN+U can choose the wrong magnetic order, or give one to a crystal that really has none."], "values": {"is_altermagnet": false, "largest_spin_moment_within_a_sphere_μB": 2.22}, "structure": {"cell": {"a": 5.474, "c": 6.98}, "sites": [["Sr", "1a", 0, 0, 0], ["Sr", "2d", "1/3", "2/3", 0.3424], ["V", "1b", 0, 0, 0.5], ["Si", "2d", "1/3", "2/3", 0.7832], ["O", "2d", "1/3", "2/3", 0.0112], ["O", "6i", 0.1741, 0.8259, 0.6914]], "relaxed_in": "r²SCAN+U (U = 1 eV on V)", "starting_structure": "a calculated one from the Alexandria database"}, "ground_state": {"method": "r²SCAN+U", "program": "dft", "energy_above_hull_meV_per_atom": 4, "magnetic_order": "antiferromagnetic"}, "notes_on_the_results": {"notes": ["In the calculated order, spins are opposed in 2/3 of the V–V pairs at 5.47 Å and in none at 6.98 Å. The real crystal's pattern can be another.", "It isn't an altermagnet, since a translation takes one spin's atoms to the other's, which makes the two spins' bands the same at every k-point. None of the orders that were searched is one."]}}